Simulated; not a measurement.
{"material": "amorphous SiO₂/largely crystalline HfO₂ with an oxide layer of 50% Mg and 50% W, at 3.6×10¹⁴ cations/cm²", "family": "thinner and thicker dipole layers between amorphous silica and largely crystalline hafnia", "design": {"dopant": "Mg", "codopant": "W", "share": 50, "cations": 4}, "added_cations_1e14_per_cm2": {"Mg": 1.81, "W": 1.81}, "method": "Learned potentials made this structure. NEP89 quenched the two films, and PET-MAD relaxed them, and then, with every mass set to 25 u, melted the middle of the stack at 5000 K, held it at 3200 K for 4.5 ps, cooled it to 1400 K in 9 ps and then to 100 K, and relaxed it. r²SCAN at 500 eV (PAW, Γ point, dipole correction) then relaxed it for up to 12 steps, towards 0.12 eV/Å. Atoms tagged 0 stayed where the potentials put them, and those tagged 2 moved as one body. The undoped stacks' and crystalline oxides' values were calculated beforehand in the DFT code, with the same PAW files. A threshold shift is the vacuum step of a blank, which is the same stack with a layer of HfO₂, less this stack's. The blank's layer has as many cations as this one. What HSE06 adds to the blank is taken from a blank with eight. No cell was tested for whether bonds still join the silica to the hafnia.", "check_against_measurements": "At this dose the method failed its check. With La, Al and Y, mean shifts from the blank were 0.165 V off, where predicting no shift gives 0.166, though the three came out in the measured order. From the stack with no layer, which wasn't the check's zero, they were 0.05 V off. The measured values were interpolated or scaled from other doses, and the other elements and quantities are unchecked at this one. Measured with Mg alone, in other stacks: −0.2 V (Ritzenthaler et al., ICICDT 2015) and −0.5 V (Sato et al., VLSI Symposium 2008), both at unknown doses. No measured shift was compared for W.", "limits": "There is no silicon channel, gate metal or fixed charge, and the layer was put at the interface by hand. The potentials have no explicit long-range electrostatics. PET-MAD's energies favour large dipoles more than r²SCAN's do, so it probably exaggerates differences between layers. The slab's free faces can set its gap. The melt's height is fixed by an assumed volume for each oxide, which the added thickness mostly repeats.", "note": "This is one small glass. Its step scatters from glass to glass by 0.6 to 1.2 V, depending on the layer, so only the mean of many is a prediction. A state's shares are as the DFT code divides it among the atoms, and another division would give other shares.", "zero_of_the_shifts": "The blank only adds HfO₂ to HfO₂, which should shift nothing, yet its vacuum step lies 0.21 ± 0.05 V from that of the stack with no layer, for an unknown cause. So the zero of these shifts is unsure by about that much, and those from the blank were mostly more negative than the measured ones.", "threshold_shift_of_all_cells_V": {"mean": -0.209, "standard_error": 0.069, "cells": 128, "mean_from_the_stack_with_no_layer": 0.004}, "r2SCAN": {"vacuum_step_hafnia_less_silica_eV": -0.951, "slab_gap_eV": 3.288, "highest_filled_state_shares": {"Si": 0.04, "O": 0.94, "Hf": 0.0, "W": 0.0, "Mg": 0.02}, "lowest_empty_state_shares": {"Si": 0.02, "O": 0.37, "Hf": 0.02, "W": 0.58, "Mg": 0.01}, "threshold_shift_V": -0.493, "largest_force_left_eV_per_angstrom": 0.076, "dopants": {"Mg": {"effective_coordination_number": 4.28, "oxygen_bond_angstrom": 2.019, "share_of_its_oxygens_on_Si": 0.8, "share_of_its_oxygens_on_Hf": 0.5}, "W": {"effective_coordination_number": 4.23, "oxygen_bond_angstrom": 1.798, "share_of_its_oxygens_on_Si": 0.44, "share_of_its_oxygens_on_Hf": 0.44}}, "Si_O_Si_bridges": 40, "oxygens_on_one_Si": 15, "O_O_bonds": 0}, "structure_from_the_learned_potentials": {"cell_angstrom": [10.5, 10.5, 28.0], "elements": "Si O O O O O O Si O Si O O Si O Si Si O O O O O O O Si O Si Si Si O Si O O Si O Si O O O Si Si O O O O O O Si Si O O O O O O Si Si O O O O O Si Si O O O O Si O Si O Si Hf O O Hf O O Hf Hf Hf O O Hf O O Hf O O O O O O Hf Hf O O Hf O O O O O O O O Hf O O Hf O O Hf Hf O O Hf O O O O O O Hf O Hf O O O Hf O O O Hf Hf Hf Hf O O O O O Hf Hf W Mg O O O O Mg O O O O W", "tags": "111010101010111010011001010101100011111010010110000111001101001101000001211112221112221121212212111211121112221221221211222121111212212121212222111111111111", "positions_angstrom": [[4.362, 4.598, 15.895], [5.733, 7.544, 11.982], [0.536, 5.896, 17.433], [4.388, 4.452, 6.114], [8.226, 5.872, 17.036], [7.135, 4.186, 6.047], [1.436, 1.493, 11.545], [8.097, 5.47, 6.423], [3.325, 1.961, 9.747], [2.338, 1.19, 5.859], [6.631, 1.34, 9.842], [5.652, 2.505, 7.492], [4.0, 7.852, 9.074], [6.934, 6.033, 10.282], [7.335, 5.745, 15.643], [0.326, 8.301, 8.484], [8.628, 7.491, 11.92], [5.387, 7.601, 8.092], [7.51, 8.94, 7.025], [6.173, 9.845, 12.89], [3.612, 2.914, 12.254], [2.685, 3.723, 7.827], [7.8, 0.941, 7.616], [0.276, 2.4, 10.797], [9.202, 10.196, 5.47], [7.726, 2.22, 10.723], [0.176, 9.542, 5.801], [0.765, 5.104, 12.441], [9.549, 5.746, 5.722], [3.039, 1.711, 11.341], [0.508, 6.405, 11.523], [5.148, 8.707, 5.83], [6.307, 1.23, 8.263], [0.181, 9.492, 7.416], [10.226, 9.151, 13.858], [0.318, 8.892, 12.379], [10.179, 8.347, 9.897], [2.478, 8.204, 8.667], [7.362, 4.965, 9.152], [5.132, 10.328, 6.086], [5.877, 5.194, 16.337], [1.743, 5.409, 5.886], [5.978, 4.854, 8.328], [0.3, 3.825, 11.538], [0.517, 6.892, 7.693], [0.823, 2.57, 9.284], [3.798, 4.43, 12.758], [0.481, 6.482, 6.119], [0.49, 7.967, 5.334], [2.345, 2.781, 5.401], [3.814, 0.568, 5.541], [4.519, 9.034, 10.142], [4.205, 6.52, 10.045], [1.671, 9.001, 17.062], [2.765, 4.144, 6.256], [6.256, 7.944, 6.761], [7.134, 2.241, 12.218], [5.135, 4.953, 11.926], [8.501, 5.274, 7.998], [7.809, 3.644, 9.955], [6.557, 0.323, 5.424], [7.849, 10.387, 6.354], [5.5, 6.283, 10.995], [2.402, 5.169, 12.677], [1.267, 0.123, 5.229], [9.295, 1.717, 10.787], [5.297, 0.058, 7.712], [2.272, 2.344, 8.572], [1.971, 1.234, 7.442], [5.749, 4.013, 6.938], [7.004, 6.656, 6.143], [10.091, 7.74, 11.465], [9.98, 2.241, 22.336], [1.25, 2.663, 14.484], [6.012, 2.061, 14.551], [2.609, 5.665, 18.223], [2.144, 0.51, 19.152], [3.582, 3.99, 22.762], [2.14, 7.488, 21.241], [4.73, 5.738, 22.328], [7.376, 0.723, 13.924], [4.446, 5.173, 18.6], [2.643, 7.524, 19.084], [9.978, 5.74, 22.344], [5.98, 5.739, 20.744], [6.022, 0.488, 22.71], [0.876, 2.346, 18.62], [10.498, 4.955, 13.84], [8.83, 7.491, 22.771], [3.869, 0.447, 11.846], [8.834, 0.497, 22.77], [8.684, 9.62, 13.816], [8.831, 3.989, 22.766], [4.729, 9.236, 22.334], [9.398, 9.535, 19.066], [0.73, 9.234, 20.759], [1.586, 1.453, 16.882], [8.327, 2.429, 18.381], [7.543, 0.058, 18.98], [0.773, 3.992, 22.709], [9.92, 3.776, 19.081], [7.829, 4.453, 14.746], [8.971, 1.897, 14.147], [3.258, 9.237, 20.947], [7.656, 7.264, 19.207], [8.873, 9.027, 17.19], [0.123, 7.792, 16.812], [8.509, 2.241, 20.947], [0.774, 0.49, 22.709], [7.395, 7.49, 21.237], [7.493, 4.279, 19.064], [3.582, 7.488, 22.761], [9.981, 9.24, 22.346], [5.249, 1.456, 16.287], [8.508, 9.242, 20.96], [3.254, 5.739, 20.945], [6.703, 9.322, 17.448], [0.736, 2.239, 20.753], [4.528, 4.464, 14.233], [4.728, 10.3, 17.613], [0.728, 5.743, 20.757], [3.261, 2.237, 20.952], [6.023, 3.995, 22.709], [9.673, 3.473, 14.941], [3.582, 0.486, 22.765], [6.194, 5.93, 18.451], [6.745, 2.183, 17.317], [5.626, 7.712, 17.641], [2.081, 3.902, 19.061], [7.396, 0.491, 21.242], [10.168, 7.666, 18.901], [8.507, 5.742, 20.956], [6.022, 7.485, 22.705], [9.368, 5.728, 18.835], [7.393, 3.992, 21.237], [3.062, 9.421, 18.409], [4.729, 2.238, 22.341], [9.89, 0.961, 18.8], [5.983, 2.245, 20.758], [3.153, 5.576, 16.29], [0.772, 7.491, 22.719], [5.983, 9.234, 20.752], [2.144, 3.988, 21.236], [2.145, 0.487, 21.238], [4.66, 9.262, 11.978], [7.369, 8.044, 13.202], [10.409, 7.909, 14.864], [7.138, 7.067, 14.838], [4.135, 3.116, 16.458], [6.652, 10.356, 15.734], [6.44, 3.633, 13.482], [0.694, 10.358, 14.491], [9.654, 2.807, 16.846], [3.497, 0.766, 14.967], [3.462, 8.542, 12.939], [1.786, 1.13, 15.166]]}, "structure_after_r2SCAN": {"cell_angstrom": [10.5, 10.5, 28.0], "elements": "Si O O O O O O Si O Si O O Si O Si Si O O O O O O O Si O Si Si Si O Si O O Si O Si O O O Si Si O O O O O O Si Si O O O O O O Si Si O O O O O Si Si O O O O Si O Si O Si Hf O O Hf O O Hf Hf Hf O O Hf O O Hf O O O O O O Hf Hf O O Hf O O O O O O O O Hf O O Hf O O Hf Hf O O Hf O O O O O O Hf O Hf O O O Hf O O O Hf Hf Hf Hf O O O O O Hf Hf W Mg O O O O Mg O O O O W", "tags": "111010101010111010011001010101100011111010010110000111001101001101000001211112221112221121212212111211121112221221221211222121111212212121212222111111111111", "positions_angstrom": [[4.21, 4.991, 15.832], [5.716, 7.671, 11.892], [0.396, 6.48, 17.354], [4.388, 4.452, 6.114], [8.042, 6.338, 16.957], [7.135, 4.186, 6.047], [1.403, 1.636, 11.574], [8.097, 5.47, 6.423], [3.313, 2.006, 9.764], [2.338, 1.19, 5.859], [6.634, 1.355, 9.84], [5.652, 2.505, 7.492], [3.97, 7.896, 9.058], [6.93, 6.074, 10.264], [7.185, 6.108, 15.554], [0.326, 8.301, 8.484], [8.569, 7.625, 11.881], [5.387, 7.601, 8.092], [7.51, 8.94, 7.025], [6.054, 10.0, 12.878], [3.596, 3.032, 12.249], [2.685, 3.723, 7.827], [7.8, 0.941, 7.616], [0.241, 2.478, 10.768], [9.202, 10.196, 5.47], [7.716, 2.264, 10.706], [0.176, 9.542, 5.801], [0.687, 5.239, 12.296], [9.549, 5.746, 5.722], [3.006, 1.818, 11.361], [0.435, 6.529, 11.367], [5.148, 8.707, 5.83], [6.307, 1.23, 8.263], [0.181, 9.492, 7.416], [10.127, 9.421, 13.72], [0.266, 9.025, 12.291], [10.097, 8.447, 9.842], [2.432, 8.217, 8.65], [7.358, 4.993, 9.148], [5.132, 10.328, 6.086], [5.717, 5.618, 16.254], [1.743, 5.409, 5.886], [5.978, 4.854, 8.328], [0.202, 3.941, 11.432], [0.517, 6.892, 7.693], [0.808, 2.576, 9.256], [3.72, 4.574, 12.703], [0.481, 6.482, 6.119], [0.49, 7.967, 5.334], [2.345, 2.781, 5.401], [3.814, 0.568, 5.541], [4.422, 9.11, 10.115], [4.186, 6.571, 10.027], [1.551, 9.623, 16.908], [2.765, 4.144, 6.256], [6.256, 7.944, 6.761], [7.102, 2.38, 12.185], [5.116, 5.056, 11.911], [8.501, 5.274, 7.998], [7.811, 3.675, 9.931], [6.557, 0.323, 5.424], [7.849, 10.387, 6.354], [5.496, 6.368, 10.961], [2.323, 5.281, 12.494], [1.267, 0.123, 5.229], [9.277, 1.758, 10.789], [5.297, 0.058, 7.712], [2.272, 2.344, 8.572], [1.971, 1.234, 7.442], [5.749, 4.013, 6.938], [7.004, 6.656, 6.143], [10.025, 7.862, 11.404], [9.801, 2.855, 22.202], [1.096, 2.924, 14.356], [5.844, 2.346, 14.429], [2.47, 6.222, 18.098], [2.006, 1.096, 19.024], [3.403, 4.604, 22.628], [1.96, 8.102, 21.106], [4.551, 6.352, 22.194], [7.241, 0.953, 13.919], [4.283, 5.672, 18.497], [2.464, 8.106, 18.95], [9.799, 6.354, 22.21], [5.801, 6.353, 20.61], [5.843, 1.102, 22.576], [0.702, 2.931, 18.466], [10.399, 5.19, 13.688], [8.651, 8.105, 22.637], [3.772, 0.516, 11.869], [8.654, 1.111, 22.636], [8.595, 9.918, 13.604], [8.652, 4.603, 22.632], [4.55, 9.849, 22.2], [9.259, 10.134, 18.958], [0.55, 9.847, 20.625], [1.296, 1.872, 16.78], [8.159, 2.982, 18.314], [7.395, 0.658, 18.877], [0.594, 4.606, 22.575], [9.742, 4.37, 18.984], [7.699, 4.792, 14.692], [8.788, 2.174, 14.251], [3.078, 9.851, 20.812], [7.404, 7.974, 19.027], [8.787, 9.613, 17.085], [0.001, 8.381, 16.736], [8.33, 2.855, 20.813], [0.594, 1.104, 22.575], [7.216, 8.104, 21.103], [7.295, 4.827, 18.968], [3.402, 8.102, 22.627], [9.801, 9.853, 22.212], [5.145, 1.897, 16.224], [8.329, 9.856, 20.826], [3.075, 6.352, 20.811], [6.527, 9.736, 17.477], [0.557, 2.853, 20.619], [4.363, 4.76, 14.19], [4.646, 10.819, 17.612], [0.549, 6.357, 20.623], [3.081, 2.851, 20.818], [5.844, 4.609, 22.575], [9.545, 3.8, 14.869], [3.403, 1.1, 22.631], [6.004, 6.464, 18.344], [6.69, 2.727, 17.111], [5.329, 8.192, 17.514], [1.896, 4.492, 18.929], [7.217, 1.105, 21.108], [9.992, 8.237, 18.819], [8.328, 6.355, 20.822], [5.842, 8.099, 22.571], [9.238, 6.286, 18.714], [7.214, 4.605, 21.103], [2.92, 9.994, 18.318], [4.549, 2.852, 22.207], [9.738, 1.556, 18.767], [5.803, 2.859, 20.624], [2.998, 5.985, 16.181], [0.593, 8.104, 22.584], [5.804, 9.848, 20.618], [1.965, 4.602, 21.102], [1.966, 1.101, 21.104], [4.581, 9.342, 11.962], [7.31, 8.306, 13.086], [10.238, 8.24, 14.806], [6.994, 7.409, 14.721], [4.013, 3.525, 16.448], [6.533, 10.716, 15.731], [6.391, 3.876, 13.373], [0.573, 10.642, 14.323], [9.601, 3.343, 16.814], [3.342, 1.151, 14.995], [3.428, 8.571, 12.937], [1.607, 1.418, 15.113]]}, "run_times": ["melt and quench of 2 cells with the learned potential PET-MAD, 64 runs (156 atoms): 2,168 to 6,032 s each on 4 vCPUs (AMD EPYC, Intel Xeon).", "r²SCAN relaxation, 128 runs (156 atoms): 76 to 901 s each on 16 vCPUs (AMD EPYC, Intel Xeon).", "HSE06 single point, 4 runs (156 atoms): 387 to 695 s each on 16 vCPUs (AMD EPYC)."]}